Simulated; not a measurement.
{"material": "amorphous Sn₆₇Ga₁₇Hf₁₆ oxide", "family": "amorphous oxide semiconductors", "design": {"base": "Sn", "second": "Ga", "second_percent": 17, "third": "Hf", "third_percent": 16, "fourth": null, "fourth_percent": 0}, "nominal_atomic_percent": {"Ga": 5.83, "Hf": 5.49, "O": 65.69, "Sn": 22.98}, "method": "One cell of this glass, which learned potentials quenched from the melt and DFT then relaxed. One cell's values scatter about the glass's. Springs kept the hot anions from pairing. So fast a quench leaves more disorder than a real glass has, and the composition may really crystallise or unmix. VASP then calculated the cells in r²SCAN+rVV10 at one k-point, without spin. A cell counts as relaxed if no force is over 0.15 eV/Å. A learned potential proposes how the ions follow a strain or a field, and directions in which it slides are pinned. That can leave one cell's modulus a fifth too high. The moduli are Voigt's averages, an upper bound. Neighbours are counted within 1.32 times the cation's usual distance to its three nearest anions, and their means are over the cations. The mean bond length averages each kind of bond's median. The formation energy is from the elements' crystals and molecules, whose runs had their own cutoff and k-meshes, with no correction. The electrons' responses are plain r²SCAN's. ε∞ is from our DFT code, by perturbation theory on a 3×3×3 mesh, with the cells as VASP had relaxed them. The ions' part of κ is VASP's, with Born charges from a finite field at one k-point. The spectrum is VASP's, of independent electrons on a 3×3×3 mesh, with the empty bands raised by HSE06's shift. Tauc's line is fitted where α is 30,000 to 200,000 per cm, and no gap is given where it ends well below the cells' lowest transitions. The index is at 633 nm, from our DFT code's ε∞, with that spectrum's dispersion.", "check_against_measurements": {"summary": "Against measurements on dense films and bulk glasses of oxides and oxynitrides, this method's mean error, and its root-mean-square error in a change, were: density 1% low and 5% (45 cases); Young's modulus 18% low and 21% (29 cases); index 1% high and 3% (34 cases); dielectric constant κ 3% low and 37% (76 cases); Tauc gap 13% low and 23% (31 cases, and 1 with no value). Over amorphous materials of all sorts, they were 1% high and 2% for 50 bond lengths, and 1% high and 13% for 53 coordination numbers. No formation energy or thermal conductivity was compared. Those cases had ε∞ from VASP's finite field at one k-point, so the index and κ with our DFT code's ε∞ haven't been compared with measurements.", "properties": {"density": {"bar": "met", "least_change_taken_as_resolved": "12%"}, "Young's modulus": {"bar": "missed, with an error in a change of 21% (23% among films), against a bar of 11% and 64% for predicting no change", "least_change_taken_as_resolved": "26%"}, "refractive index": {"bar": "missed, with an error in a change of 4.1% among films, against a bar of 3.5% and 19% for predicting no change", "least_change_taken_as_resolved": "7%"}, "dielectric constant κ": {"bar": "missed, with an error in a change of 37% (45% among films), against a bar of 15% and 90% for predicting no change", "least_change_taken_as_resolved": "57%"}, "mean bond length": {"bar": "missed, with an error in a change of 2.7% among films, against a bar of 2% and 22% for predicting no change", "least_change_taken_as_resolved": "4%"}, "mean coordination number": {"bar": "missed, with an error in a change of 13% (15% among films), against a bar of 10% and 69% for predicting no change", "least_change_taken_as_resolved": "17%"}}}, "atoms_in_the_cell": {"Ga": 6, "Hf": 6, "O": 67, "Sn": 23}, "density_g_per_cm3": 7.207, "youngs_modulus_gpa": 140.176, "mean_coordination": 5.971, "mean_bond_length_angstrom": 2.068, "formation_energy_ev_per_atom": -2.121, "static_dielectric_constant": 18.404, "refractive_index": 2.137, "tauc_gap_ev": 2.743, "bulk_modulus_gpa": 126.721, "shear_modulus_gpa": 53.273, "electronic_dielectric_constant": 4.388, "hse06_gap_between_levels_at_gamma_ev": 2.483, "failures": [], "structure_from_the_learned_potential": {"cubic_cell_side_angstrom": 10.708, "positions_angstrom": {"Ga": [[8.351, 1.202, 5.55], [5.187, 8.728, 10.298], [1.246, 8.373, 8.708], [4.524, 10.641, 1.69], [4.246, 2.977, 0.606], [2.882, 0.216, 9.162]], "Hf": [[1.38, 6.935, 5.753], [3.435, 4.505, 3.404], [10.23, 0.921, 2.747], [8.215, 1.824, 0.34], [4.083, 2.716, 8.146], [6.693, 9.73, 4.154]], "O": [[2.104, 1.17, 7.66], [1.58, 1.009, 1.741], [10.126, 1.626, 0.733], [10.526, 9.615, 1.76], [5.322, 4.264, 1.897], [8.226, 2.822, 2.165], [7.127, 6.638, 5.119], [8.322, 0.311, 2.007], [0.315, 2.92, 2.915], [0.228, 10.204, 4.155], [5.501, 4.049, 7.566], [5.944, 1.946, 9.01], [4.58, 4.328, 10.006], [3.378, 7.498, 5.568], [8.4, 7.189, 7.152], [5.329, 1.672, 1.436], [9.81, 4.699, 4.408], [9.28, 7.789, 0.237], [4.865, 6.878, 7.659], [9.933, 7.528, 5.123], [4.471, 2.775, 3.916], [10.268, 0.317, 6.987], [5.816, 9.512, 5.915], [6.918, 1.26, 4.316], [6.964, 8.082, 10.235], [1.968, 1.73, 4.956], [5.497, 8.084, 3.588], [3.138, 10.053, 5.479], [9.014, 2.297, 9.134], [8.152, 8.582, 2.965], [8.415, 10.032, 5.272], [4.607, 1.475, 6.714], [7.315, 6.075, 1.675], [7.785, 4.485, 6.698], [7.167, 5.651, 9.079], [7.917, 9.426, 7.989], [3.59, 10.083, 0.029], [2.812, 4.347, 7.908], [1.436, 8.055, 10.626], [1.971, 6.78, 7.934], [5.185, 9.734, 8.644], [2.828, 9.237, 8.263], [1.047, 10.703, 9.72], [3.841, 6.32, 2.688], [10.299, 4.492, 0.947], [10.202, 6.537, 2.365], [4.919, 10.699, 3.539], [7.271, 4.461, 3.752], [10.167, 8.472, 8.551], [9.78, 1.835, 4.664], [0.098, 5.653, 6.662], [10.025, 5.813, 9.32], [5.848, 9.444, 1.238], [4.893, 5.246, 4.786], [7.62, 0.071, 10.261], [7.251, 3.588, 10.524], [1.463, 7.652, 3.82], [4.613, 6.924, 10.462], [7.566, 1.641, 7.099], [2.77, 3.604, 1.619], [3.434, 1.924, 9.911], [1.787, 5.438, 10.201], [3.008, 9.49, 2.322], [0.88, 8.796, 6.476], [0.922, 3.038, 9.627], [1.932, 4.774, 4.698], [0.212, 3.147, 7.055]], "Sn": [[4.289, 8.79, 6.926], [1.263, 0.019, 5.875], [0.516, 3.283, 4.975], [7.363, 3.413, 8.402], [7.938, 9.23, 0.977], [0.164, 6.447, 0.394], [10.232, 8.358, 3.314], [8.947, 5.836, 5.799], [6.788, 0.225, 8.363], [0.153, 1.554, 8.501], [6.358, 2.737, 3.03], [3.994, 1.114, 4.916], [0.984, 2.916, 0.959], [3.482, 5.926, 9.107], [0.79, 4.726, 8.384], [1.598, 9.888, 0.858], [8.48, 7.295, 9.13], [3.45, 8.085, 3.606], [9.403, 9.02, 6.746], [6.196, 5.36, 0.12], [5.955, 5.622, 6.481], [9.033, 4.692, 2.527], [6.115, 6.153, 3.359]]}}, "structure_relaxed_by_dft": {"cubic_cell_side_angstrom": 10.683, "positions_angstrom": {"Ga": [[8.388, 1.208, 5.608], [5.161, 8.702, 10.196], [1.209, 8.385, 8.688], [4.528, 10.602, 1.659], [4.273, 2.923, 0.601], [2.89, 0.18, 9.117]], "Hf": [[1.401, 6.891, 5.768], [3.493, 4.58, 3.308], [10.089, 0.874, 2.77], [8.085, 1.808, 0.386], [4.056, 2.738, 8.147], [6.719, 9.819, 4.086]], "O": [[2.06, 1.142, 7.641], [1.477, 0.96, 1.799], [10.02, 1.557, 0.76], [10.424, 9.544, 1.766], [5.26, 4.225, 1.864], [8.326, 2.593, 2.33], [7.196, 6.665, 5.163], [8.168, 0.109, 2.133], [0.279, 2.967, 2.913], [0.231, 10.163, 4.132], [5.434, 4.068, 7.474], [5.957, 2.051, 9.057], [4.519, 4.296, 9.938], [3.377, 7.476, 5.551], [8.371, 7.179, 7.192], [5.443, 1.651, 1.391], [9.846, 4.605, 4.563], [9.203, 7.617, 0.314], [4.887, 6.889, 7.58], [9.922, 7.479, 5.152], [4.549, 2.846, 3.992], [10.213, 0.322, 6.957], [5.805, 9.638, 5.854], [6.926, 1.356, 4.377], [6.972, 8.176, 9.987], [2.018, 1.729, 4.944], [5.435, 8.173, 3.631], [3.156, 10.051, 5.45], [8.958, 2.329, 9.185], [8.049, 8.343, 3.013], [8.442, 10.022, 5.185], [4.608, 1.457, 6.764], [6.853, 6.58, 1.42], [7.724, 4.47, 6.638], [7.129, 5.554, 9.078], [7.854, 9.543, 7.818], [3.55, 10.035, 0.04], [2.771, 4.328, 7.843], [1.39, 8.005, 10.625], [1.97, 6.794, 7.908], [5.128, 9.814, 8.603], [2.835, 9.186, 8.229], [1.032, 10.62, 9.704], [3.531, 6.366, 2.555], [10.338, 4.394, 0.876], [10.253, 6.4, 2.403], [4.945, 0.093, 3.483], [7.46, 4.66, 3.358], [10.081, 8.471, 8.597], [9.84, 1.812, 4.696], [0.123, 5.635, 6.724], [9.989, 5.731, 9.319], [5.801, 9.345, 1.193], [5.05, 5.374, 4.523], [7.6, 0.06, 10.25], [7.248, 3.63, 0.013], [1.43, 7.681, 3.873], [4.559, 6.927, 10.337], [7.553, 1.735, 7.111], [2.774, 3.491, 1.627], [3.445, 1.874, 9.886], [1.793, 5.394, 10.152], [2.977, 9.52, 2.355], [0.854, 8.78, 6.509], [0.945, 2.946, 9.613], [2.002, 4.765, 4.71], [0.181, 3.108, 7.089]], "Sn": [[4.316, 8.816, 6.862], [1.269, 0.007, 5.843], [0.622, 3.251, 5.052], [7.344, 3.48, 8.411], [7.851, 9.074, 0.962], [0.188, 6.366, 0.414], [10.193, 8.269, 3.323], [8.962, 5.813, 5.872], [6.755, 0.308, 8.352], [0.103, 1.495, 8.511], [6.382, 2.808, 3.034], [4.063, 1.139, 4.931], [1.004, 2.792, 0.946], [3.455, 5.927, 9.02], [0.779, 4.651, 8.406], [1.562, 9.824, 0.89], [8.482, 7.176, 9.146], [3.411, 8.061, 3.579], [9.367, 8.999, 6.739], [6.076, 5.327, 0.146], [5.896, 5.619, 6.363], [9.372, 4.402, 2.632], [6.426, 6.45, 3.317]]}}, "run_times": ["r²SCAN response to a field in our DFT code, 4 runs (99 to 102 atoms): 31 to 37 s each on one H100."]}